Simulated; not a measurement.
{"formula": "ZrPd2Au6", "space_group": "C2/m", "property": "orbital make-up of the electronic states", "method": {"name": "r²SCAN, with Löwdin's projections of the states", "program": "our DFT code", "known_error": "In our tests on 61 crystals, our DFT code and VASP agreed within 0.05 eV on a centre and 1 point on a share nine times in ten, but another choice of orbitals often changes a share by 10 to 60% of itself, and typically moves a centre by 0.1 eV, or by 0.3 for an early metal's d and 0.7 for a metal's p."}, "notes": ["Our DFT code projects the states on free atoms' orbitals, made orthogonal by Löwdin's method, and our own script averages over energy, so counts and shares are approximate.", "A shell's centre is the mean energy of the middle 80% of its filled states, over all its element's atoms, and its marks are the means around their 10% and 90% points. Its count includes its share of the bonds, so a formally empty shell has one too.", "Energies are from the Fermi level, and states are counted down to −12 eV, or −17 for Zr 4d. A shell may have gaps between its marks, so its centre is a mean and needn't be a level. Weight in a distant band can pull a mark far out, and the centre too.", "Densities of states are of both spins, and are converged to about 5%, except beside narrow peaks and in dips. Those at the Fermi level are averaged over about 0.1 eV, so beside a steep edge they take in its tail.", "These states are calculated without spin–orbit coupling, which would split Au 5d."], "caution": "Some of these results are doubtful; see the notes after them.", "structure": {"cell": {"a": 12.476, "b": 4.008, "c": 6.553, "beta": 108.71}, "sites": [["Zr", "2a", 0, 0, 0], ["Pd", "4i", 0.4496, 0, 0.6774], ["Au", "4i", 0.109, 0, 0.6682], ["Au", "4i", 0.2212, 0, 0.3369], ["Au", "4i", 0.3345, 0, 0.992]], "relaxed_in": "r²SCAN", "starting_structure": "a calculated one from the Alexandria database"}, "values": {"filled_shells": {"Zr 4d": {"electrons_per_atom": 2.9, "centre_eV": -3.49, "lower_mark_eV": -6.4, "upper_mark_eV": -0.5}, "Pd 4d": {"electrons_per_atom": 9.3, "centre_eV": -2.94, "lower_mark_eV": -5.3, "upper_mark_eV": -1.6}, "Au 5d": {"electrons_per_atom": 9.7, "centre_eV": -4.68, "lower_mark_eV": -6.5, "upper_mark_eV": -2.5}}, "states_at_the_fermi_level_per_eV_per_atom": 0.33, "mean_states_per_eV_per_atom_in_ranges_from_the_fermi_level": {"−1.5 to 0 eV": 0.37, "−0.3 to 0 eV": 0.3, "0 to 0.3 eV": 0.51, "0 to 1.5 eV": 0.45}, "shares_at_the_fermi_level_percent": {"Zr 4d": 27, "Au 5d": 17, "Pd 4d": 13, "the rest": 43}, "states_at_the_fermi_level_per_eV_per_atom_of_its_element": {"Zr 4d": 0.82, "Pd 4d": 0.2, "Au 5d": 0.084}}, "ground_state": {"method": "r²SCAN", "program": "our DFT code", "energy_above_hull_meV_per_atom": 12, "magnetic_order": "none"}, "notes_on_the_results": {"notes": ["Within 1.5 eV of the Fermi level the density of states, per eV and atom and averaged over about 0.1 eV, is highest (0.66) at the lower end of that range. Within 1.5 eV of the Fermi level it is lowest (0.29) at +0.65 eV.", "The rest of the states lies in shells that aren't named, such as most elements' outer s, or in no orbital, as between the atoms. At the Fermi level it is so large that the named shells are a poor description. Most metals' empty p shells aren't projected on, so their neighbours' counts and shares take in part of that weight."]}, "run_times": {"this_property": ["Our DFT code, r²SCAN single point with density of states (9 atoms, 486 k-points, 3,179-point k-mesh for the density of states): 51 s on 16 vCPUs (AMD EPYC)."]}}